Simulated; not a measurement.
{"formula": "Ba3Sr", "space_group": "P4/mmm", "property": "magnetic ground state among collinear orders", "method": {"name": "r²SCAN", "program": "dft", "known_error": "On metals with no moment on V to Ni or in an f shell in our tests, it told rightly whether a magnet has a net moment or is an antiferromagnet in 4 of 7, gave moments to 7 of 18 that have no magnetic order, and made weak magnets' moments several times too large. Its competing phases and elements may have used any of our builds. Put on one zero, their energies agreed within 0.13 meV per atom in nine of ten, but about one magnetic run in fifty ended in another state."}, "notes": ["The polarisation is averaged over about 0.1 eV."], "caution": "Some of these results are doubtful; see the notes after them.", "values": {"magnetic_order": "ferromagnetic", "kind_of_order_is_decided_in_this_method": true, "net_moment_μB_per_formula_unit": 0.16, "magnetisation_T": 0.007, "spin_polarisation_at_fermi_level_percent": 19, "list_of_orders": [{"order": "parallel spins with another filling of the orbitals", "energy_meV_per_magnetic_atom": -42}, {"order": "weak moments", "energy_meV_per_magnetic_atom": -18.3}, {"order": "parallel spins", "energy_meV_per_magnetic_atom": 0}]}, "structure": {"cell": {"a": 5.031, "c": 10.264}, "sites": [["Ba", "1a", 0, 0, 0], ["Ba", "2h", 0.5, 0.5, 0.2594], ["Sr", "1b", 0, 0, 0.5]], "relaxed_in": "r²SCAN", "starting_structure": "a calculated one from the Alexandria database"}, "ground_state": {"method": "r²SCAN", "program": "dft", "energy_above_hull_meV_per_atom": 0}, "notes_on_the_results": {"notes": ["By their coarse meshes of k-points, the list's energies can be several meV off.", "The moment lies between the atoms. DFT often gives a metal weak moments that the real one lacks, so this one's may not be real.", "This is the lowest state found from eight collinear starts. The list's distances and energies, per Ba, are from rougher runs with fewer k-points, on the structure relaxed from parallel spins. With the two compared states relaxed and with the full k-points, the best other state lies 24 meV per Ba higher."]}}